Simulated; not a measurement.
{"formula": "La5Sb3", "space_group": "P6_3/mcm", "property": "surface energy and work function", "of": {"face": "(0 0 0 1)", "terminations": ["2 La, with La3Sb3 at 1.66 Å beneath it as cut", "La3Sb3, with 2 La at 1.66 Å beneath it as cut"]}, "method": {"name": "r²SCAN+rVV10 on a slab", "program": "dft", "known_error": "In our r²SCAN tests on four faces of Fe and Ni, work functions were 0.25 to 1.0 eV too low, and Fe's mean surface energy matched measurement; other magnets' are untested."}, "notes": ["The slab was started in the crystal's magnetic order, and no other was tried at the face.", "The surface stress is rough: in our test on one face of a metal, it went from 0.8 to 1.9 N/m with the mesh and the thickness.", "The cut breaks 17.8 La–La (3.32 to 4.11 Å) and 15.2 La–Sb (3.40 to 3.53 Å) bonds per nm², for the two new faces together.", "The slab's two sides differ, so its energy and stress are their means, and any pair of numbers is in the order of the terminations.", "The slab is bare and stoichiometric. A learned potential (PET-OMat) chose its cut and starting positions, from which r²SCAN+rVV10 relaxed it, with its middle held. A reconstruction may have been missed, and no other thickness was tried.", "The values leave out spin–orbit coupling."], "caution": "The crystal's structure or ground state is in some doubt; see the notes after the results.", "structure": {"cell": {"a": 9.542, "c": 6.631}, "sites": [["La", "4d", "1/3", "2/3", 0], ["La", "6g", 0.2549, 0, 0.25], ["Sb", "6g", 0.6167, 0, 0.25]], "relaxed_in": "r²SCAN+rVV10", "starting_structure": "a calculated one from the Materials Project", "slab": {"atoms": 32, "thickness_A": 13.3, "surface_cell": {"a": 9.54, "b": 9.54, "gamma": 120.0}}}, "values": {"mean_surface_energy_J_per_m2": 0.91, "work_function_eV": [2.62, 3.04], "mean_tensile_surface_stress_averaged_over_directions_N_per_m": 0.8, "outer_atoms_move_out_from_slab_middle_A": [{"La": -0.06}, {"La": -0.12, "Sb": -0.07}]}, "ground_state": {"method": "r²SCAN+rVV10", "program": "dft", "energy_above_hull_meV_per_atom": 12, "magnetic_order": "ferromagnetic", "kind_of_order_is_decided_in_this_method": false}, "notes_on_the_results": {"notes": ["Another cut of this face gives 0.93 J/m².", "The remaining notes are on the crystal's structure and ground state.", "Learned potentials relaxed some other structures of this formula and put them higher, and DFT didn't calculate them, so one may still be lower.", "The magnetic order is undecided, since the lowest states are too close to rank with confidence. DFT often gives a metal weak moments that the real one lacks, so this one's may not be real."]}, "run_times": {"this_property": ["The learned potential PET-OMat, first guess at the structure, which DFT may not use (16 atoms): 10 s on 4 vCPUs (AMD EPYC).", "The learned potential PET-OMat, screening and relaxations of candidate slabs, 3 runs (at most 96 atoms): from 53 s (1 face) to 2.0 min (11 faces) on 16 vCPUs, summing to 3.8 min.", "r²SCAN+rVV10 relaxation in a fixed cell, 5 runs (32 atoms, spin-polarised, cell with vacuum): from 1.8 min (16 k-points, 5 steps) to 5.8 min (24 k-points, 6 steps) on 16 vCPUs (AMD EPYC), summing to 17 min.", "r²SCAN+rVV10 single point, 7 runs (spin-polarised): from 61 s (16 atoms, 360 k-points) to 7.7 min (32 atoms, 36 k-points, cell with vacuum) on 16 vCPUs (AMD EPYC), summing to 27 min.", "r²SCAN+rVV10 single point (32 atoms, 54 k-points, spin-polarised, cell with vacuum): 11 s on one H100 GPU.", "Together these used 13 vCPU-hours and 11 s of an H100.", "These runs were for 5 cuts of its faces together."]}}